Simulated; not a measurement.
{"formula": "ScPd2Au2", "space_group": "C2/m", "property": "relaxed structure and formation energy", "method": {"name": "r²SCAN", "program": "dft", "known_error": "On alloys and other crystals with few anions or none in our tests, it missed measured formation enthalpies by 0.05 eV per atom and volumes by 1.5% on average. Its competing phases and elements may have used any of our builds. Put on one zero, their energies agreed within 0.13 meV per atom in nine of ten, but about one magnetic run in fifty ended in another state."}, "notes": ["A learned potential took the relaxation's first steps, and DFT finished it. No distortion of lower symmetry was looked for, except any that an order of spins or orbitals brings, so the crystal may be unstable against one.", "The values with spin–orbit coupling rest on a further run, with no atom moved. All the others leave it out.", "The hull is built from a list of measured and predicted phases of these elements, in the same method. Most of those were relaxed by a learned potential and then loosely by DFT, which in a few left the potential's cell as it was.", "In our tests the cohesive energies of 22 transition metals missed by 0.4 eV per atom on average, and a compound carries its elements' errors in proportion.", "The states at the Fermi level are averaged over about 0.1 eV.", "A label such as Pd1 counts that element's sites, in the structure's order.", "The formation energy is relative to hcp Sc (ferromagnetic in r²SCAN, unlike the real metal; the moments lower that metal by about 40 meV per Sc atom), fcc Pd (ferromagnetic in r²SCAN, unlike the real metal; the moments lower that metal by about 10 meV per Pd atom) and fcc Au.", "Our list of phases has no other structure of this formula, so none was compared."], "values": {"formation_energy_eV_per_atom": -0.655, "energy_above_hull_meV_per_atom": 49, "cohesive_energy_eV_per_atom": 4.47, "band_gap_eV": 0.0, "states_at_fermi_level_per_eV_per_atom": 0.45, "unenhanced_sommerfeld_coefficient_mJ_per_K2_per_mol_of_atoms": 1.05, "density_g_per_cm3": 12.93, "volume_Å3_per_atom": 16.74, "magnetic_order": "none", "formation_energy_with_spin_orbit_eV_per_atom": -0.662, "band_gap_with_spin_orbit_eV": 0.0, "states_at_fermi_level_with_spin_orbit_per_eV_per_atom": 0.47, "dimensions_of_bonding": 3, "is_polar": false, "nearest_neighbours_Å": {"Sc–Pd": 2.8, "Pd–Au": 2.84}, "neighbours": {"Sc": "6 Pd at 2.80 to 2.94 Å and 6 Au at 2.86 to 2.92 Å [cuboctahedron]", "Pd1": "3 Sc (2 at 2.80 and 1 at 2.89 Å), 5 Au (2 at 2.84, 1 at 2.85 and 2 at 2.87 Å) and 4 Pd (1 at 2.86, 1 at 2.87 and 2 at 2.90 Å) [cuboctahedron]", "Pd2": "3 Sc (2 at 2.85 and 1 at 2.94 Å), 7 Au (4 at 2.86, 2 at 2.87 and 1 at 2.91 Å) and 2 Pd at 2.86 and 2.90 Å [cuboctahedron]", "Au1": "7 Pd (2 at 2.84, 1 at 2.85 and 4 at 2.87 Å), 3 Sc (1 at 2.86 and 2 at 2.87 Å) and 2 Au at 2.87 and 2.91 Å [cuboctahedron]", "Au2": "5 Pd (4 at 2.86 and 1 at 2.91 Å), 4 Au (3 at 2.87 and 1 at 2.91 Å) and 3 Sc (1 at 2.91 and 2 at 2.92 Å) [cuboctahedron]"}, "lowest_mixture_of_other_formulas": [{"formula": "ScPd3Au2", "space_group": "Cmmm", "share_of_atoms": 0.48, "formation_energy_eV_per_atom": -0.645, "structure_is_from": "Alexandria"}, {"formula": "ScPd2Au", "space_group": "P4/mmm", "share_of_atoms": 0.32, "formation_energy_eV_per_atom": -0.866, "structure_is_from": "OQMD"}, {"formula": "ScAu4", "space_group": "I4/m", "share_of_atoms": 0.2, "formation_energy_eV_per_atom": -0.582, "structure_is_from": "the Materials Project"}], "energy_above_that_mixture_meV_per_atom": 49}, "structure": {"cell": {"a": 9.151, "b": 4.012, "c": 9.123, "beta": 90.39}, "sites": [["Sc", "4i", 0.2433, 0, 0.2446], ["Pd", "4i", 0.3518, 0, 0.9482], ["Pd", "4i", 0.4516, 0, 0.6512], ["Au", "4i", 0.0544, 0, 0.8527], ["Au", "4i", 0.1492, 0, 0.5492]], "relaxed_in": "r²SCAN", "before_relaxation": {"source": "a calculated one from the Alexandria database", "space_group": "C2/m", "cell": {"a": 9.226, "b": 4.053, "c": 9.192, "beta": 90.55}, "sites": [["Sc", "4i", 0.2437, 0, 0.2442], ["Pd", "4i", 0.3516, 0, 0.9481], ["Pd", "4i", 0.4516, 0, 0.6512], ["Au", "4i", 0.0542, 0, 0.8526], ["Au", "4i", 0.1495, 0, 0.5491]]}}, "notes_on_the_results": {"notes": ["No lower state came from starting with parallel or opposed spins."]}, "run_times": {"relaxation_and_ground_state": ["The learned potential PET-MAD, first guess at the structure, which DFT may not use (10 atoms): 15 s on 4 vCPUs (AMD EPYC).", "r²SCAN single point, 2 runs (10 atoms): 19 s (192 k-points, light settings) and 24 s (72 k-points, spin-polarised) on 4 vCPUs (Intel Xeon).", "r²SCAN single point, 9 runs: from 8 s (10 atoms, 192 k-points, spin-polarised, light settings) to 24 s (20 atoms, 96 k-points, spin-polarised, light settings) on 16 vCPUs (AMD EPYC), summing to 1.9 min.", "r²SCAN relaxation, 2 runs (10 atoms, 4 steps): 8 s (240 k-points) and 21 s (648 k-points) on 16 vCPUs (AMD EPYC).", "r²SCAN single point with band energies (10 atoms, 300 k-points, bands at 347 k-points): 15 s on 16 vCPUs (AMD EPYC).", "r²SCAN single point with density of states (10 atoms, 144 k-points, 1,152-point k-mesh for the density of states): 13 s on 16 vCPUs (AMD EPYC).", "r²SCAN+SOC single point with density of states (10 atoms, 144 k-points, 1,152-point k-mesh for the density of states): 47 s on 16 vCPUs (AMD EPYC).", "Together these used 61 vCPU-minutes."]}}